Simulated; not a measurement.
{"formula": "Mg5Pt2", "space_group": "Ibam", "property": "orbital make-up of the electronic states", "method": {"name": "r²SCAN, with Löwdin's projections of the states", "program": "our DFT code", "known_error": "In our tests on 61 crystals, our DFT code and VASP agreed within 0.05 eV on a centre and 1 point on a share nine times in ten, but another choice of orbitals often changes a share by 10 to 60% of itself, and typically moves a centre by 0.1 eV, or by 0.3 for an early metal's d and 0.7 for a metal's p."}, "notes": ["Our DFT code projects the states on free atoms' orbitals, made orthogonal by Löwdin's method, and our own script averages over energy, so counts and shares are approximate.", "A shell's centre is the mean energy of the middle 80% of its filled states, over all its element's atoms, and its marks are the means around their 10% and 90% points. Its count includes its share of the bonds, so a formally empty shell has one too.", "Energies are from the Fermi level, and states are counted down to −12 eV. A shell may have gaps between its marks, so its centre is a mean and needn't be a level. Weight in a distant band can pull a mark far out, and the centre too.", "Densities of states are of both spins, and are converged to about 5%, except beside narrow peaks and in dips. Those at the Fermi level are averaged over about 0.1 eV, so beside a steep edge they take in its tail.", "These states are calculated without spin–orbit coupling, which would split Pt 5d."], "caution": "Some of these results are doubtful; see the notes after them.", "structure": {"cell": {"a": 6.728, "b": 13.094, "c": 5.771}, "sites": [["Mg", "4a", 0, 0, 0.25], ["Mg", "8g", 0, 0.2336, 0.25], ["Mg", "8j", 0.1528, 0.4179, 0], ["Pt", "8j", 0.2377, 0.623, 0]], "relaxed_in": "r²SCAN", "starting_structure": "a calculated one from the Alexandria database"}, "values": {"filled_shells": {"Pt 5d": {"electrons_per_atom": 9.5, "centre_eV": -3.41, "lower_mark_eV": -4.2, "upper_mark_eV": -2.6}}, "states_at_the_fermi_level_per_eV_per_atom": 0.38, "mean_states_per_eV_per_atom_in_ranges_from_the_fermi_level": {"−1.5 to 0 eV": 0.29, "−0.3 to 0 eV": 0.32, "0 to 0.3 eV": 0.37, "0 to 1.5 eV": 0.35}, "shares_at_the_fermi_level_percent": {"Pt 5d": 12, "the rest": 88}, "states_at_the_fermi_level_per_eV_per_atom_of_its_element": {"Pt 5d": 0.16}}, "ground_state": {"method": "r²SCAN", "program": "our DFT code", "energy_above_hull_meV_per_atom": 11, "magnetic_order": "none"}, "notes_on_the_results": {"notes": ["Within 1.5 eV of the Fermi level the density of states, per eV and atom and averaged over about 0.1 eV, is highest (0.38) at the Fermi level. Within 1.5 eV of the Fermi level it is lowest (0.23) at the lower end of that range.", "The rest of the states lies in shells that aren't named, such as most elements' outer s, or in no orbital, as between the atoms. At the Fermi level it is so large that the named shells are a poor description. Most metals' empty p shells aren't projected on, so their neighbours' counts and shares take in part of that weight.", "The remaining notes are on the crystal's structure and ground state.", "Another structure of this formula, one built by analogy with a form of Mg₅Pd₂, in space group P6_3/mmc, lies 7 meV per atom below the crystal."]}, "run_times": {"this_property": ["Our DFT code, r²SCAN single point with density of states (14 atoms, 7×7×7 k-mesh, 13×13×13 k-mesh for the density of states): 43 s on 16 vCPUs (AMD EPYC)."]}}